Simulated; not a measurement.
{"molecule": "GeFI2", "what": "The cross section and rate for the ionisation of fluorodiiodogermyl radical by electrons, with its polarisability, in the gas", "formula": "FGeI2", "about": "Each species is calculated as one molecule in vacuum, in its lowest form found. Molecules are chosen to fill series, and some have never been made.", "series": ["The ions of MFI2, in the gas", "The ions of GeI2X, in the gas", "The ions of GeFX2, in the gas", "The ions of GeFₙI2, in the gas", "The ions of GeF₃₋ₙIₙ, in the gas", "The ions of GeFIₙ, in the gas"], "method": {"structure": "The lowest form found of the neutral, a doublet, from starts that the learned potential OrbMol-v2 proposed. It was relaxed in ωB97X-D3(BJ), in PySCF.", "cross_section": "The binary-encounter-Bethe (BEB) model of Kim and Rudd (Phys. Rev. A 50, 3954), a formula with no fitted constant, on the binding and kinetic energies of Hartree–Fock orbitals from PySCF 2.15.1. Those are in def2-TZVP. The level with the largest share (88%) of the orbital that ωB97X-D3(BJ)'s ion lacks is moved to ωB97M-V's vertical ionisation energy, as is any that lies above that, and the others keep Hartree–Fock's energies, which are often too deep. The rates depend strongly on those levels, so they're rougher than the peak. It's the total over all the ions that a collision gives, but leaves out excitation followed by autoionisation. Orbitals of like energies are listed together. Atoms beyond Ne have that basis uncontracted, and SBKJC core potentials, after Huo and Kim (Chem. Phys. Lett. 319, 576). Ionisation from those cores is left out.", "on_G₀W₀'s_levels": "The same sum, on ωB97X-D3(BJ)'s orbitals in that basis, with their binding energies from PySCF's G₀W₀ (density-fitted, by analytic continuation), and with no level moved. Each estimates a band of the photoelectron spectrum, without spin–orbit coupling, though beyond about 20 eV a real band often breaks up into satellites. Levels that DFT puts deeper than 40 eV only keep DFT's energies, and are marked so. A level's make-up is Löwdin's, in the free atoms' orbitals. Each spin has levels of its own, which only roughly stand for the ion's multiplets.", "dipole_and_polarisability": "ωB97M-V without its VV10 term, in PySCF, with all electrons in x2c-TZVPPall and diffuse functions. The polarisability is the electronic part alone, from the dipole in small static fields."}, "checks_against_measurements": ["On 13 measured peak cross sections of main-group molecules (etchants, CO2 and halides of Si, Ga, Ge and Sn), BEB on Hartree–Fock's levels is off by a mean of 1.54 Å² (20.6%), and it misses the limits that were set beforehand (20% in values, 50% in their differences, and 85% of those with the right sign). Its mean signed error is -9.8%, and its largest is 3.71 Å². Its differences between related molecules are 38% off, and 10 of the 11 that are clearly not zero have the right sign. On those 13, BEB on G₀W₀'s levels is off by 22.7%, and misses the limits too. On 7 more (alcohols, oxides of nitrogen and C2H2), which are too few to judge, the two are off by 12.5% and 20.6%, or 16.1% and 19.5% with a rough value for SiMe4.", "The rates, and the cross sections away from the peak, aren't checked.", "On 240 measured photoelectron bands up to 20 eV, of 50 small closed-shell molecules with no metal (matched in order), G₀W₀ is off by a mean of 0.24 eV (1.6%) and at most 1.0 eV, which passes the limit of 3% that was set beforehand. On 58 measured first bands of closed shells, many with heavy atoms, G₀W₀ is off by a mean of 0.15 eV (1.3%) and at most 0.5 eV, which passes the limit of 3% that was set beforehand. Radicals' aren't checked.", "On 16 measured polarisabilities (of hydrides, halides, three metallocenes and OsO4), ωB97M-V is off by a mean of 0.31 Å³ (3.6%), which passes the limit of 6% that was set beforehand, as do its trends. It had no case like this one, so this counts as unchecked."], "vertical_ionisation_energy_eV": {"ωB97M-V": 8.9, "PBE0-D3(BJ)": 8.85, "r²SCAN-D4": 8.84, "B2GP-PLYP-D3(BJ)": 8.76, "CCSD(T)": 8.74}, "Hartree–Fock_orbitals_[binding_eV,kinetic_eV,electrons]": [[9.8, 17.6, 1, "moved to the ionisation energy"], [10.5, 13.6, 3], [10.8, 13.7, 1], [11.1, 13.4, 3], [11.9, 13.7, 1], [11.9, 16.8, 1], [12.8, 16.7, 1], [15.1, 29.2, 1], [16.2, 37.1, 1], [17.5, 79.0, 3], [17.7, 79.1, 1], [19.6, 54.9, 1], [20.4, 49.1, 1], [24.5, 10.4, 1], [25.1, 10.3, 2], [25.8, 10.3, 1], [42.4, 103.2, 2], [715.1, 1013.4, 2]], "BEB_cross_section_Å²": {"10 eV": 0.135, "12 eV": 1.08, "15 eV": 3.53, "20 eV": 6.88, "30 eV": 10.9, "50 eV": 13.4, "70 eV": 13.5, "100 eV": 12.6, "200 eV": 9.44, "500 eV": 5.34, "1000 eV": 3.19}, "its_peak": {"eV": 60, "Å²": 13.6}, "BEB_rate_coefficient_for_Maxwellian_electrons_m³_per_s": {"kT = 2 eV": {"value": 5.8e-16, "with_the_methods'_highest_and_lowest_ionisation_energies": [5.8e-16, 5.9e-16]}, "kT = 3 eV": {"value": 4.3e-15, "with_the_methods'_highest_and_lowest_ionisation_energies": [4.3e-15, 4.4e-15]}, "kT = 5 eV": {"value": 2.5e-14, "with_the_methods'_highest_and_lowest_ionisation_energies": [2.5e-14, 2.6e-14]}, "kT = 10 eV": {"value": 1.1e-13, "with_the_methods'_highest_and_lowest_ionisation_energies": [1.1e-13, 1.2e-13]}}, "on_G₀W₀'s_levels": {"G₀W₀_levels_[binding_eV,kinetic_eV,electrons,make-up]": [[9.1, 20.2, 1, "52% I 5p, 24% Ge 4p"], [10.1, 14.0, 3, "99% I 5p"], [10.4, 14.5, 1, "99% I 5p"], [10.7, 15.1, 2, "93% I 5p"], [10.8, 14.0, 1, "88% I 5p"], [11.2, 15.4, 1, "77% I 5p"], [11.6, 22.1, 1, "67% I 5p"], [12.1, 23.1, 1, "70% I 5p"], [14.1, 44.1, 1, "42% F 2p, 30% I 5p"], [14.7, 57.3, 1, "61% F 2p"], [15.0, 72.4, 4, "84% F 2p"], [17.6, 43.1, 1, "44% F 2p, 27% Ge 4s"], [18.0, 37.8, 1, "36% F 2p, 33% Ge 4s"], [21.5, 10.6, 2, "88% I 5s"], [22.2, 10.3, 2, "76% I 5s"], [36.0, 103.4, 2, "88% F 2s"], [673.5, 1012.9, 2, "100% F 1s", "DFT's"]], "BEB_cross_section_Å²": {"10 eV": 0.0942, "12 eV": 1.41, "15 eV": 4.0, "20 eV": 7.65, "30 eV": 12.0, "50 eV": 14.7, "70 eV": 14.7, "100 eV": 13.7, "200 eV": 10.3, "500 eV": 5.82, "1000 eV": 3.47}, "its_peak": {"eV": 60, "Å²": 14.9}, "BEB_rate_coefficient_for_Maxwellian_electrons_m³_per_s": {"kT = 2 eV": 6.7e-16, "kT = 3 eV": 5e-15, "kT = 5 eV": 2.8e-14, "kT = 10 eV": 1.3e-13}, "agreement": "Its first level, at 9.12 eV, is 1% above ωB97M-V's vertical ionisation energy without its spin–orbit shift. Its peak is 9% above that on Hartree–Fock's levels, and its rate at kT = 3 eV is 15% above theirs."}, "in_ωB97M-V": {"dipole_moment_D": 1.55, "mean_polarisability_Å³": 16.0}, "atoms_in_ωB97X-D3(BJ)_Å": "Ge 0.000 0.000 0.000; F -1.095 0.936 0.980; I 0.001 1.079 -2.245; I 2.217 0.145 1.127", "run_times": ["ωB97X-D3(BJ) relaxations of a neutral species, with its vibrations, and its single points in four functionals and with spin–orbit coupling, and its ions at that structure, its Hartree–Fock orbitals and its dipole in small fields, in PySCF (4 atoms): 468 s on 8 vCPUs (AMD EPYC).", "ωB97X-D3(BJ) single points of a neutral and its cation, with the neutral's Hartree–Fock orbitals and G0W0 levels, in PySCF (4 atoms): 114 s on 4 vCPUs (Intel Xeon)."]}